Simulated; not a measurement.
{"formula": "SrLuCuSe3", "space_group": "Cmcm", "property": "lattice thermal conductivity", "of": {"temperature_K": 300}, "method": {"name": "harmonic phonons by finite displacements in r²SCAN", "program": "Our DFT code for the forces and phonopy 4.13 for the interpolation, with our own scripts for the force constants and sums", "known_error": "In our tests of r²SCAN, 11 of 136 crystals with a measured structure had an imaginary mode, and in 7 crystals whose lowest mode was at 20i to 73i cm⁻¹, VASP's lay within 9 cm⁻¹ of it."}, "notes": ["Wavevectors q are in the reciprocal axes of the conventional cell. After ≡ comes the shortest equivalent one.", "The remaining notes are on the crystal's structure and ground state.", "r²SCAN puts Cu's and Ag's filled d levels too high, so such a compound's gap is typically 0.6 to 1.1 eV too narrow, and can close."], "caution": "Some of these results are doubtful; see the notes after them.", "values": {"conductivity_W_per_m_K": null}, "structure": {"cell": {"a": 4.045, "b": 13.523, "c": 10.428}, "sites": [["Sr", "4c", 0, 0.2486, 0.25], ["Lu", "4a", 0, 0, 0], ["Cu", "4c", 0, 0.5288, 0.25], ["Se", "4c", 0, 0.923, 0.25], ["Se", "8f", 0, 0.3633, 0.563]], "relaxed_in": "r²SCAN", "starting_structure": "a calculated one from the Materials Project"}, "ground_state": {"method": "r²SCAN", "program": "our DFT code", "energy_above_hull_meV_per_atom": 0, "magnetic_order": "none"}, "notes_on_the_results": {"notes": ["No conductivity was calculated, since the Boltzmann equation needs every phonon to be real.", "There are imaginary modes at 1 of the 6 wavevectors that were calculated. The lowest calculated mode is 8i cm⁻¹ at the zone-boundary point q = (1, 0, 0) ≡ (0, 1, 0). It has 38% of its kinetic energy on Se, 34% on Lu and 22% on Sr, and moves the atoms mostly along c. Sr moves furthest. So the crystal would probably distort at 0 K, unless zero-point motion prevents it. Heat can make such a structure stable, which harmonic phonons can't show."]}, "run_times": {"this_property": ["Our DFT code, r²SCAN single point (12 atoms, 96 k-points): 23 s on 4 vCPUs (AMD EPYC).", "Our DFT code, r²SCAN single point, 55 runs: from 14 s (12 atoms, 96 k-points) to 49 s (24 atoms, 48 k-points) on 16 vCPUs (AMD EPYC), summing to 30 min.", "Our DFT code, r²SCAN DFPT permittivity and Born charges with their ground state (12 atoms, 81 k-points, further k-points of its own for the field's response): 61 s on 16 vCPUs (AMD EPYC).", "phonopy, phonon spectrum and thermal properties from given force constants (12 atoms): 3 s on 4 vCPUs (AMD EPYC).", "phonopy, phonon density of states from given force constants (12 atoms): 2 s on 4 vCPUs (AMD EPYC).", "Together these used 8.2 vCPU-hours."]}}